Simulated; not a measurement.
{"formula": "Cu2O(AsO4)", "space_group": "Pc", "property": "magnetic ground state among collinear orders", "method": {"name": "r²SCAN", "program": "dft", "known_error": "On insulators without a U in our tests, it told rightly whether a magnet has a net moment or is an antiferromagnet in 124 of 135, missed measured ordered moments by 0.4 μB on average, and gave an order to 9 of 22 that really have none. Its competing phases and elements may have used any of our builds. Put on one zero, their energies agreed within 0.13 meV per atom in nine of ten, but about one magnetic run in fifty ended in another state."}, "notes": ["The moments are spins alone, and a site's is that within a sphere whose radius is about 0.4 of its atom's shortest bond.", "A label such as Cu1 counts that element's sites, in the structure's order."], "caution": "Some of these results are doubtful; see the notes after them.", "values": {"magnetic_order": "antiferromagnetic", "kind_of_order_is_decided_in_this_method": true, "net_moment_μB_per_formula_unit": 0.0, "site_moments_μB": {"Cu1": [0.53, -0.53], "Cu4": [0.6, -0.6], "Cu2": [0.81, -0.81], "Cu3": [0.11, -0.11], "O8": [0.09, -0.09], "O7": [0.1, -0.1], "O6": [0.03, -0.03], "O10": [0.14, -0.14], "O1": [0.08, -0.08], "O4": [0.1, -0.1], "O2": [0.08, -0.08], "O3": [0.03, -0.03]}, "list_of_orders": [{"order": "spins opposed in all of the Cu–Cu pairs at 3.03 Å and none at 5.19 Å (0.4 μB on only half of the Cu)", "energy_meV_per_magnetic_atom": -16.3}, {"order": "spins opposed in all of the Cu–Cu pairs at 3.03 Å and all at 5.19 Å (0.4 μB on only half of the Cu)", "energy_meV_per_magnetic_atom": -15.8}, {"order": "spins opposed in none of the Cu–Cu pairs at 2.85 Å, none at 2.95 Å, none at 3.03 Å, all at 3.25 Å, all at 3.41 Å, none at 3.76 Å, all at 5.19 Å and all at 5.82 Å", "energy_meV_per_magnetic_atom": -12.7}, {"order": "spins opposed in none of the Cu–Cu pairs at 2.85 Å, none at 2.95 Å, none at 3.03 Å, all at 3.25 Å, all at 3.41 Å, all at 3.76 Å, none at 5.19 Å and none at 5.82 Å (0.4 μB on Cu)", "energy_meV_per_magnetic_atom": 0}, {"order": "spins opposed in all of the Cu–Cu pairs at 2.85 Å, none at 2.95 Å, none at 3.03 Å, none at 3.25 Å, all at 3.41 Å, none at 3.76 Å, none at 5.19 Å and all at 5.82 Å", "energy_meV_per_magnetic_atom": 2.6}]}, "structure": {"cell": {"a": 5.791, "b": 8.441, "c": 9.88, "beta": 125.33}, "sites": [["Cu", "2a", 0, 0.1374, 0], ["Cu", "2a", 0.064, 0.2587, 0.3542], ["Cu", "2a", 0.5583, 0.247, 0.3574], ["Cu", "2a", 0.6396, 0.358, 0.7089], ["As", "2a", 0.0337, 0.4937, 0.0958], ["As", "2a", 0.5883, 0.0013, 0.6139], ["O", "2a", 0.1888, 0.1825, 0.2233], ["O", "2a", 0.2392, 0.0382, 0.5249], ["O", "2a", 0.382, 0.4782, 0.1844], ["O", "2a", 0.444, 0.3243, 0.4836], ["O", "2a", 0.6669, 0.0095, 0.9778], ["O", "2a", 0.6743, 0.1747, 0.2218], ["O", "2a", 0.797, 0.1442, 0.7584], ["O", "2a", 0.8416, 0.3527, 0.948], ["O", "2a", 0.9347, 0.3251, 0.4979], ["O", "2a", 0.9447, 0.4778, 0.2318]], "relaxed_in": "r²SCAN", "starting_structure": "a calculated one from the Materials Project"}, "ground_state": {"method": "r²SCAN", "program": "dft", "energy_above_hull_meV_per_atom": 36}, "notes_on_the_results": {"notes": ["By their coarse meshes of k-points, the list's energies can be several meV off.", "With no atom moved, an order that alternates from cell to cell lies 13 meV per magnetic atom lower than the order that the search found.", "The crystal's relaxation began in space group P2_1/c with 32 atoms in the primitive cell, and didn't keep that symmetry.", "Spins are parallel out to 3.03 Å, and opposed in all of the Cu2–Cu4 pairs at 3.25 Å and in all of the Cu1–Cu2 pairs at 3.45 Å. The spins form (1 0 −1) layers 1.5 Å apart, two up and two down.", "This is the lowest state found from 63 collinear starts. The list's distances and energies, per magnetic atom, are from rougher runs with fewer k-points, on one structure from earlier in the search, far from the final one. The order that ends lowest has none at 3.03 Å, all at 3.25 Å, all at 3.41 Å, none at 3.76 Å and all at 5.19 Å opposed. With the two compared states relaxed and with the full k-points, this state lies 33 meV per magnetic atom below the state that parallel spins led to. The order that is lowest in the list ends 8.2 meV per magnetic atom above this one. Some spins of a parallel start turned over by themselves, so there is no relaxed parallel state to compare with. The list leaves out further states, from +7.3 up. The atoms that count as magnetic here are 3/4 of the Cu.", "Without a U, the gap in r²SCAN of a compound with moments on an open d shell can be several times too narrow."]}}